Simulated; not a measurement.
{"formula": "Y2CoRuO6", "space_group": "P2_1/c", "property": "orbital make-up of the electronic states", "method": {"name": "r²SCAN+U (U = 2.3 eV on Co), with Löwdin's projections of the states", "program": "our DFT code", "known_error": "In our tests on eleven compounds of Cr to Ni, VASP's U, which acts on other orbitals than our DFT code's, gave the d states 1 to 9 points more of the valence edge, in one made the lowest empty state another band's, and moved the d states' centre up by up to 0.4 eV and the anion's p down by up to 0.6 in the five where those were compared, while another choice of orbitals often changes a share by 10 to 60% of itself."}, "notes": ["Our DFT code projects the states on free atoms' orbitals, made orthogonal by Löwdin's method, and our own script averages over energy, so counts and shares are approximate.", "A shell's centre is the mean energy of the middle 80% of its filled states, over all its element's atoms, and its marks are the means around their 10% and 90% points. Its count includes its share of the bonds, so a formally empty shell has one too.", "What a shell has below the lowest energy that is counted, as in the 2s bands of N, O and F, is left out, so its count can be short.", "Energies are from the valence-band top, and states are counted down to −12 eV. A shell may have gaps between its marks, so its centre is a mean and needn't be a level. Weight in a distant band can pull a mark far out, and the centre too.", "The U lowers the filled states of the shell that it acts on and raises the empty ones, so these figures depend on its size.", "The shares of the highest filled and the lowest empty state are means over any states that are degenerate with them. Those within 0.3 eV can differ, since a flatter band nearby can outweigh that state.", "The rest of the states lies in shells that aren't named, such as most elements' outer s, or in no orbital, as between the atoms. Most metals' empty p shells aren't projected on, so their neighbours' counts and shares take in part of that weight.", "The d shell of Y is wide enough to take in part of the neighbours' states, so its weight in the filled states can be too high.", "The remaining notes are on the crystal's structure and ground state.", "r²SCAN+U can choose the wrong magnetic order, or give one to a crystal that really has none."], "caution": "The crystal's structure or ground state is in some doubt; see the notes after the results.", "structure": {"cell": {"a": 5.257, "b": 5.765, "c": 9.191, "beta": 124.85}, "sites": [["Y", "4e", 0.2187, 0.0792, 0.7481], ["Co", "2a", 0, 0, 0], ["Ru", "2d", 0.5, 0, 0.5], ["O", "4e", 0.1284, 0.1896, 0.4423], ["O", "4e", 0.2594, 0.6954, 0.438], ["O", "4e", 0.3815, 0.0452, 0.2587]], "relaxed_in": "r²SCAN+U (U = 2.3 eV on Co)", "starting_structure": "a guess, made by putting other elements into another crystal's structure, and relaxing or resizing it with learned potentials"}, "values": {"filled_shells": {"Y 4d": {"electrons_per_atom": 1.2, "centre_eV": -4.64, "lower_mark_eV": -6.6, "upper_mark_eV": -2.3}, "Co 3d": {"electrons_per_atom": 7.2, "centre_eV": -3.69, "lower_mark_eV": -6.4, "upper_mark_eV": -1.3}, "Ru 4d": {"electrons_per_atom": 5.9, "centre_eV": -3.88, "lower_mark_eV": -6.8, "upper_mark_eV": -0.4}, "O 2p": {"electrons_per_atom": 5.0, "centre_eV": -4.15, "lower_mark_eV": -6.5, "upper_mark_eV": -1.9}}, "shares_within_0.3_eV_of_the_valence_band_top_percent": {"Ru 4d": 60, "O 2p": 31, "Co 3d": 4, "Y 4d": 3, "the rest": 2}, "shares_within_0.3_eV_of_the_conduction_band_bottom_percent": {"Ru 4d": 67, "O 2p": 25, "Y 4d": 3, "Co 3d": 2, "the rest": 3}, "shares_of_the_highest_filled_state_percent": {"Ru 4d": 57, "O 2p": 31, "Co 3d": 7, "Y 4d": 2, "the rest": 3}, "shares_of_the_lowest_empty_state_percent": {"Ru 4d": 70, "O 2p": 22, "Y 4d": 5, "the rest": 4}}, "ground_state": {"method": "r²SCAN+U", "program": "our DFT code", "energy_above_hull_meV_per_atom": 9, "magnetic_order": "antiferromagnetic"}, "notes_on_the_results": {"notes": ["The remaining notes are on the crystal's structure and ground state.", "The electrons with a U may settle in several states, and this is the lowest that a search found in this cell.", "The crystal has moments on Ru, which has no U, and in our tests on such compounds the gap in r²SCAN+U was typically a third of HSE06's.", "The ground state leaves out spin–orbit coupling, which is strong on Ru, and can change or remove the moments, and with them the order and any gap."]}, "run_times": {"this_property": ["Our DFT code, r²SCAN+U single point with density of states (20 atoms, 120 k-points, 880-point k-mesh for the density of states, spin-polarised): 3.1 min on 16 vCPUs (AMD EPYC)."]}}